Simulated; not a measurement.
{"formula": "InHfSe2", "space_group": "R3m", "property": "optical response and colour of a metal", "method": {"name": "r²SCAN+rVV10", "program": "dft", "known_error": "In our tests on 21 metals, its reflectance near 633 nm missed the measured one by 4 percentage points in the median, but by 19 to 28 in copper, TiN and AuAl₂, and in an earlier test by 38 in VN."}, "notes": ["The spectrum is that of independent particles, without local fields or spin–orbit coupling. The free electrons' damping isn't calculated, but taken as 0.1 eV. The transitions between bands are smeared by 0.1 eV, and their lifetimes, which would smooth peaks and dips, are left out.", "A reflectance is a flat surface's at normal incidence, and the colour is that of its mirror reflection in daylight. They and ε are means over polarisations. The film is free-standing and has that mean ε, and the sunlight is AM1.5G. The sphere is far smaller than the wavelength, and a value for a range is a mean over photon energy. The dip is the lowest clear local minimum from 390 to 750 nm, and its place is only rough.", "The lowest plasmon is taken as the first energy at which ε₁ rises through zero with an ε₂ under 2, or under 5 if that zero is sharp. The strongest peak of energy loss can lie far higher."], "structure": {"cell": {"a": 3.662, "c": 26.112}, "sites": [["In", "3a", 0, 0, 0], ["Hf", "3a", 0, 0, 0.1637], ["Se", "3a", 0, 0, 0.5591], ["Se", "3a", 0, 0, 0.7681]], "relaxed_in": "r²SCAN+rVV10", "starting_structure": "a calculated one from the Alexandria database"}, "values": {"unscreened_plasma_energy_of_free_electrons_eV": 3.61, "least_unscreened_plasma_energy_over_polarisations_eV": 1.79, "polarisation_of_plasmon_and_onset": "across c", "lowest_plasmon_eV": 1.75, "interband_onset_eV": null, "width_of_clear_window_above_plasmon_eV": 0.0, "reflectance_percent": {"450 nm": 39, "550 nm": 38, "633 nm": 26, "650 nm": 22}, "permittivity_at_633_nm": {"ε1": 8.9, "ε2": 3.6}, "dip_in_reflectance": {"wavelength_nm": 680, "reflectance_percent": 19}, "interband_ε2": {"0.5 eV": 16, "0.75 eV": 22, "1 eV": 26, "1.25 eV": 13, "1.5 eV": 3.3, "2 eV": 4.5, "3 eV": 8.6, "5 eV": 8.4}, "colour_CIELAB": {"L*": 67, "a*": -9, "b*": -3, "C*": 10}, "sunlight_absorbed_by_an_opaque_piece_percent": 55, "daylight_through_a_10_nm_film_percent": 40, "width_of_hyperbolic_range_eV": 0.17, "absorption_of_a_small_sphere_in_water_um2_per_um3": {"400 to 700 nm": 14, "700 to 1350 nm": 13}, "mean_interband_ε2_from_800_to_2500_nm": 17}, "ground_state": {"method": "r²SCAN+rVV10", "program": "dft", "energy_above_hull_meV_per_atom": 90, "magnetic_order": "none"}, "notes_on_the_results": {"notes": ["The free electrons' plasma energy is 3.61 eV (4.2 across c and 1.8 along c). The plasmon is given for light polarised across c, where the crystal conducts best. With the transitions between bands, the lowest plasmon lies at 1.75 eV, where that polarisation's ε₁ rises through zero and ε₂, with the free electrons' part, is 2.8. With such a loss a zero counts only if its width is under a fifth of its energy, and this one's width is 0.24 eV, which depends on the assumed damping. By axis, the lowest plasmons are: 1.75 eV across c and none under 8 eV (a zero at 0.31 eV is too damped) along c.", "Up to 8 eV, the mean ε₂ of the transitions between bands has local peaks of 26 at 0.9 eV, 12 at 2.4 eV and 11 at 5.4 eV. For light polarised across c, the ε₂ of the transitions between bands is already over 1 at 0.3 eV, the lowest energy that is looked at, so no onset is given. It is over 1 at the plasmon, so no clear window, in which it would stay under 1, opens there.", "At 633 nm, by axis, ε is 5.8 + 2.7i across c and 15 + 5.4i along c. Depending on the polarisation, it reflects 20% across c and 37% along c, a contrast of 17 points.", "Between 0.5 and 5 eV, a small sphere of it in water absorbs with its most prominent peak at 1.62 eV, where its cross-section for each volume is 37 μm² per μm³ and ε is −3.4 + 3.2i for the polarisation that absorbs most. The sphere's plasmon needs ε₁ near −3.5 and a small ε₂.", "From 1.45 eV to 1.62 eV the crystal is hyperbolic: ε₁ is negative for one polarisation and positive for another, and in both larger in size than ε₂. The loss matters least at 1.51 eV, where ε is −7.4 + 4.0i across c and 5.2 + 2.6i along c. Its lower end is set by the positive ε₁, and just beyond it ε is 3.5 + 3.9i along c. Its upper end is set by the negative ε₁, and just beyond it ε is −3.1 + 3.2i across c."]}, "run_times": {"this_property": ["r²SCAN+rVV10 single point with independent-particle optics (4 atoms, 722 k-points, 361-point k-mesh for the optics, 71 bands, k·p interpolation between the k-points): 27 s on 4 vCPUs (AMD EPYC)."]}}